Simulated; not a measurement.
{"formula": "Ca3InN3", "space_group": "P6_3/m", "property": "band gap", "method": {"name": "HSE06, without phonons or spin–orbit coupling, but for the values that name the coupling", "program": "dft", "known_error": "In our tests on 150 semiconductors to which it gave 1 to 4 eV, HSE06 missed the measured gap by 0.3 eV on average, and was up to about 1 eV too narrow in ionic ones."}, "notes": ["HSE06's band edges were sought on its k-mesh, at points where the ground state's bands lie at or near their edges, and where its own levels pointed to a narrower gap. So a place that symmetry doesn't fix is usually taken from those bands, and is only rough.", "Coordinates of k are in the reciprocal axes of the conventional cell."], "values": {"band_gap_eV": 1.45, "gap_type": "indirect", "valence_top_at": "near k = (0.38, 0.06, 0)", "conduction_bottom_at": "Γ", "least_direct_gap_eV": 1.8, "least_direct_gap_at": "Γ", "band_gap_with_spin_orbit_eV": 1.45}, "structure": {"cell": {"a": 7.42, "c": 5.047}, "sites": [["Ca", "6h", 0.3396, 0.0652, 0.25], ["In", "2c", "1/3", "2/3", 0.25], ["N", "6h", 0.0663, 0.6974, 0.25]], "relaxed_in": "r²SCAN", "starting_structure": "a calculated one from the Materials Project"}, "ground_state": {"method": "r²SCAN", "program": "dft", "energy_above_hull_meV_per_atom": 76, "band_gap_eV": 0.9, "magnetic_order": "none"}, "notes_on_the_results": {"notes": ["Spin–orbit coupling doesn't change the gap in r²SCAN on this structure, and so is taken not to change HSE06's.", "The remaining notes are on the crystal's structure and ground state.", "Another structure of this formula, one built by analogy with a form of Ca₃AlN₃, in space group P2_1/c, lies 19 meV per atom below the crystal."]}, "run_times": {"this_property": ["HSE06 single point with band energies (14 atoms, 96 k-points, bands at 2 k-points): 46 s on 16 vCPUs (Intel Xeon).", "r²SCAN+SOC single point with band energies (14 atoms, 96 k-points, with a search for the band edges over many further k-points): 11 s on 16 vCPUs (AMD EPYC).", "Together these used 15 vCPU-minutes.", "Of these, the runs added for a study of the band edges with spin–orbit coupling (methods run: r²SCAN+SOC) used 2.9 vCPU-minutes.", "A calculation may also rest on runs that weren't added for it."]}}